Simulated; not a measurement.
{"formula": "Y10Ga3Te3", "space_group": "P-62m", "property": "plasma frequency and Fermi velocity", "method": {"name": "r²SCAN", "program": "The DFT code and BoltzTraP2 26.3.1", "known_error": "In our tests on 28 metals, its plasma frequencies missed the measured ones by 13% in the median and were mostly too high, most of all in the magnets Fe and FeSn, at 1.7 and 2.6 times the measured."}, "notes": ["BoltzTraP2 interpolated the bands from 128 irreducible k-points. The sums over the Fermi surface are at 300 K, without spin–orbit coupling. The plasma frequency is Drude's, unscreened. All electrons are taken to have one mean free path λ, which isn't calculated. Correlations that make electrons heavier are left out."], "structure": {"cell": {"a": 8.789, "c": 6.399}, "sites": [["Y", "3f", 0.2419, 0, 0], ["Y", "3g", 0.7562, 0, 0.5], ["Y", "4h", "1/3", "2/3", 0.2419], ["Ga", "3f", 0.6101, 0, 0], ["Te", "3g", 0.3919, 0, 0.5]], "relaxed_in": "r²SCAN", "starting_structure": "a calculated one from the Alexandria database"}, "values": {"plasma_frequency_eV": 1.63, "rms_fermi_velocity_1e5_m_per_s": 2.15, "resistivity_times_mean_free_path_1e-16_ohm_m2": 44.0, "lowest_plasma_frequency_eV": 1.55, "highest_plasma_frequency_eV": 1.77, "resistivity_times_mean_free_path_along_best_axis_1e-16_ohm_m2": 41.9, "resistivity_times_mean_free_path_along_worst_axis_1e-16_ohm_m2": 45.2}, "ground_state": {"method": "r²SCAN", "program": "dft", "energy_above_hull_meV_per_atom": 36, "magnetic_order": "none"}, "notes_on_the_results": {"notes": ["The plasma frequency is 1.55 eV in the ab plane and 1.77 along c, with a root mean square of 1.63. On their own k-mesh, these sums have 0.59 states per eV and atom at the Fermi level.", "The resistivity times λ is 45.2 × 10⁻¹⁶ Ω m² in the ab plane and 41.9 along c, with a harmonic mean of 44.0."]}, "run_times": {"this_property": ["r²SCAN single point with band energies, 5 runs (16 atoms, 150 k-points): from 14 s (bands at 30 k-points) to 70 s (bands at 320 k-points) on 16 vCPUs (AMD EPYC), summing to 3.6 min.", "BoltzTraP2, band interpolation and Boltzmann transport, 3 runs (16 atoms, 9 bands): from 3 s (128 irreducible k-points) to 4 s (60 irreducible k-points) on 4 vCPUs (AMD EPYC), summing to 11 s.", "Together these used 58 vCPU-minutes."]}}